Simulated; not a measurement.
{"formula": "Co2SbTe3", "space_group": "Pm", "property": "magnetic moments under pressure", "method": {"name": "r²SCAN, from cells of slightly less and more volume with the shape and atoms relaxed, at 0 K", "program": "dft", "known_error": "In our tests of r²SCAN on three strongly magnetic metals, the net moment's fall with pressure was within 12% of the measured one in two of them, but three times too small in YFe₂, and in 29 crystals whose d ln m/d ln V was 1 or more, another meta-GGA found no magnetic order in half, and typically differed by a factor of two in the rest."}, "notes": ["The values leave out spin–orbit coupling.", "The remaining notes are on the crystal's structure and ground state.", "r²SCAN can give a metal moments that are too large, or that the real one lacks, and can choose the wrong order."], "structure": {"cell": {"a": 5.285, "b": 3.911, "c": 6.265, "beta": 90.42}, "sites": [["Co", "1a", 0, 0, 0], ["Co", "1b", 0.499, 0.5, 0.5009], ["Sb", "1a", 0.7722, 0, 0.3634], ["Te", "1a", 0.2174, 0, 0.632], ["Te", "1b", 0.2775, 0.5, 0.1408], ["Te", "1b", 0.7214, 0.5, 0.8605]], "relaxed_in": "r²SCAN", "starting_structure": "a calculated one from the Open Quantum Materials Database"}, "values": {"log_moment_slope_with_log_volume": 2.39, "hydrostatic_bulk_modulus_GPa": 86.6}, "ground_state": {"method": "r²SCAN", "program": "dft", "energy_above_hull_meV_per_atom": 8, "magnetic_order": "ferromagnetic"}, "notes_on_the_results": {"notes": ["With 2% less and more volume (steps of 0.02 in ln V), and the shape and atoms relaxed, in the same magnetic order, the pressure changes by +1.82 and −1.64 GPa, which is a bulk modulus of 86.6 GPa. Each 1% of volume changes a by 0.33%, b by 0.36% and c by 0.32%, and the angles too.", "The integral of the spin density's size, which is 0.31 μB per atom, changes by −4.55% when squeezed and by +5.03% when stretched, so d ln m/d ln V is 2.39. The net moment changes by −0.001 and +0.001 μB per formula unit."]}, "run_times": {"this_property": ["r²SCAN relaxation in a fixed cell, 7 runs (6 atoms, 672 k-points, spin-polarised): from 25 s (1 step) to 92 s (4 steps) on 16 vCPUs (AMD EPYC), summing to 6.6 min."]}}